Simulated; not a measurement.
{"formula": "RhPtBi2", "space_group": "Pm", "property": "relaxed structure and formation energy", "method": {"name": "r²SCAN", "program": "dft", "known_error": "On compounds other than oxides and halides in our tests, it missed measured formation enthalpies by 0.06 eV per atom and volumes by 1.6% on average. Its competing phases and elements may have used any of our builds. Put on one zero, their energies agreed within 0.13 meV per atom in nine of ten, but about one magnetic run in fifty ended in another state."}, "notes": ["A learned potential took the relaxation's first steps, and DFT finished it. No distortion of lower symmetry was looked for, except any that an order of spins or orbitals brings, so the crystal may be unstable against one.", "The values with spin–orbit coupling rest on a further run, with no atom moved. All the others leave it out. In our tests on four compounds of Pb, formation energies lay 0.12 eV per atom below measured enthalpies on average without the coupling, and 0.03 below with it.", "The hull is built from a list of measured and predicted phases of these elements, in the same method. Most of those were relaxed by a learned potential and then loosely by DFT, which in a few left the potential's cell as it was.", "In our tests the cohesive energies of 22 transition metals missed by 0.4 eV per atom on average, and a compound carries its elements' errors in proportion.", "Without spin–orbit coupling, which lowers free atoms of Tl, Pb, Bi and Po, the cohesive energy is too high.", "The states at the Fermi level are averaged over about 0.1 eV.", "A label such as Bi1 counts that element's sites, in the structure's order.", "The formation energy is relative to fcc Rh, fcc Pt and rhombohedral Bi."], "caution": "Some of these results are doubtful; see the notes after them.", "structure": {"cell": {"a": 3.991, "b": 3.941, "c": 5.545, "beta": 104.32}, "sites": [["Rh", "1a", 0, 0, 0], ["Pt", "1b", 0.2957, 0.5, 0.3562], ["Bi", "1a", 0.8183, 0, 0.4727], ["Bi", "1b", 0.4909, 0.5, 0.8926]], "relaxed_in": "r²SCAN", "before_relaxation": {"source": "a calculated one from the Alexandria database", "space_group": "Pm", "cell": {"a": 3.819, "b": 4.147, "c": 5.72, "beta": 108.75}, "sites": [["Rh", "1a", 0, 0, 0], ["Pt", "1b", 0.1913, 0.5, 0.352], ["Bi", "1a", 0.7453, 0, 0.4701], ["Bi", "1b", 0.452, 0.5, 0.8924]]}}, "values": {"formation_energy_eV_per_atom": -0.137, "energy_above_hull_meV_per_atom": 97, "cohesive_energy_eV_per_atom": 4.06, "band_gap_eV": 0.0, "states_at_fermi_level_per_eV_per_atom": 0.45, "unenhanced_sommerfeld_coefficient_mJ_per_K2_per_mol_of_atoms": 1.07, "density_g_per_cm3": 14.07, "volume_Å3_per_atom": 21.12, "magnetic_order": "none", "formation_energy_with_spin_orbit_eV_per_atom": -0.038, "band_gap_with_spin_orbit_eV": 0.0, "states_at_fermi_level_with_spin_orbit_per_eV_per_atom": 0.46, "dimensions_of_bonding": 3, "is_polar": true, "nearest_neighbours_Å": {"Rh–Bi": 2.79, "Pt–Bi": 2.83}, "neighbours": {"Rh": "6 Bi at 2.79 to 2.94 Å and 2 Pt at 2.83 Å", "Pt": "6 Bi at 2.83 to 2.92 Å and 2 Rh at 2.83 Å", "Bi1": "4 Pt (2 at 2.83 and 2 at 2.92 Å) and 2 Rh at 2.83 and 2.89 Å", "Bi2": "4 Rh (2 at 2.79 and 2 at 2.94 Å) and 2 Pt at 2.86 and 2.88 Å"}, "shortest_distances_of_other_pairs_Å": {"Bi–Bi": 3.54, "Rh–Rh": 3.94, "Pt–Pt": 3.94}, "lowest_mixture_of_other_formulas": [{"formula": "PtBi", "space_group": "P6_3/mmc", "share_of_atoms": 0.5, "formation_energy_eV_per_atom": -0.277, "structure_is_from": "the Materials Project"}, {"formula": "RhBi", "space_group": "P6_3/mmc", "share_of_atoms": 0.5, "formation_energy_eV_per_atom": -0.192, "structure_is_from": "the Materials Project"}], "energy_above_that_mixture_meV_per_atom": 97}, "notes_on_the_results": {"notes": ["The crystal's relaxation moved far from the starting structure.", "Another structure of this formula, one from OQMD in space group P-3m1, lies 91 meV per atom below the crystal. That structure has a formation energy of −0.228 eV per atom and 22.0 Å³ per atom, and is listed with 4 atoms in its primitive cell. On its own mesh of k-points, that structure's gap is zero in r²SCAN.", "No lower state came from starting with parallel or opposed spins."]}, "run_times": {"relaxation_and_ground_state": ["The learned potential PET-MAD, first guess at the structure, which DFT may not use (4 atoms): 12 s on 4 vCPUs (AMD EPYC).", "r²SCAN single point, 11 runs: from 13 s (4 atoms, 420 k-points, light settings) to 60 s (8 atoms, 200 k-points, spin-polarised, light settings) on 4 vCPUs (Intel Xeon), summing to 5.2 min.", "r²SCAN single point (8 atoms, 240 k-points, spin-polarised, light settings): 14 s on 16 vCPUs (Intel Xeon).", "r²SCAN relaxation, 2 runs (4 atoms): 47 s (440 k-points, 8 steps) and 91 s (420 k-points, 12 steps) on 4 vCPUs (Intel Xeon).", "r²SCAN relaxation (4 atoms, 2,520 k-points, 7 steps): 88 s on 16 vCPUs (Intel Xeon).", "r²SCAN single point with band energies (4 atoms, 528 k-points, bands at 690 k-points): 16 s on 16 vCPUs (Intel Xeon).", "r²SCAN single point with density of states (4 atoms, 1,600 k-points): 17 s on 16 vCPUs (Intel Xeon).", "r²SCAN+SOC single point with density of states (4 atoms, 1,600 k-points): 59 s on 16 vCPUs (Intel Xeon).", "Together these used 82 vCPU-minutes."]}}